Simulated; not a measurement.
{"formula": "K3CeAc2O6", "space_group": "C2/m", "property": "refractive index and optical absorption", "method": {"name": "r²SCAN+U by independent particles, moved to HSE06's gap, without excitons, local fields, phonons or spin–orbit coupling", "program": "dft", "known_error": "We have no test on magnets, and in our tests on 54 other crystals with direct gaps over 1.2 eV, it missed the refractive index measured below the gap by 3% on average."}, "notes": ["Spin–orbit coupling, which is left out, splits a partly filled f shell, and may change the gap and this spectrum markedly.", "The onsets share the error of HSE06's gap. We have no test on such magnets, and in our tests on 44 magnetic insulators of 3d metals HSE06 missed the measured gap by 0.7 eV on average.", "The remaining notes are on the crystal's structure and ground state.", "In our tests on UO₂, CeO₂ and CeF₃, the gap in r²SCAN+U was about 1 to 3 eV too narrow (against the measured gaps in Chen and Kaltsoyannis, J. Phys. Chem. C 126, 11426, 2022; Lukens et al., Chemical Science, 2023; and Itoh et al., Journal of Luminescence, 2009).", "r²SCAN+U can choose the wrong magnetic order, or give one to a crystal that really has none."], "caution": "Some of these results are doubtful; see the notes after them.", "values": {"refractive_index_at_long_wavelengths": 1.82, "electronic_permittivity": 3.3, "refractive_index_at_589_nm": 1.85, "refractive_index_at_589_nm_by_polarisation": {"perpendicular to the ab plane": 1.79, "along a": 1.88, "along b": 1.88}, "birefringence_at_long_wavelengths": 0.078, "birefringence_at_589_nm": 0.086, "abbe_number": null, "onset_of_direct_absorption_at_1_per_μm_eV": 3.3, "onset_above_band_gap_eV": 0.73, "onset_of_direct_absorption_at_10_per_μm_eV": 5.92, "direct_absorption_at_589_nm_per_μm": 0, "efficiency_of_an_ideal_solar_cell_0.5_μm_thick_by_direct_absorption_percent": 3.9}, "structure": {"cell": {"a": 6.561, "b": 11.37, "c": 6.62, "beta": 109.24}, "sites": [["K", "2a", 0, 0, 0], ["K", "4g", 0, 0.3383, 0], ["Ce", "2d", 0, 0.5, 0.5], ["Ac", "4h", 0, 0.1669, 0.5], ["O", "4i", 0.2426, 0, 0.695], ["O", "8j", 0.2262, 0.339, 0.696]], "relaxed_in": "r²SCAN+U (U = 1 eV on Ce)", "starting_structure": "a calculated one from the Alexandria database"}, "ground_state": {"method": "r²SCAN+U", "program": "dft", "energy_above_hull_meV_per_atom": 4, "magnetic_order": "ferromagnetic", "kind_of_order_is_decided_in_this_method": false}, "notes_on_the_results": {"notes": ["Every transition is moved up by 1.32 eV, which makes the least direct gap 2.57 eV, as in HSE06. That is also its band gap.", "The transition across r²SCAN+U's least direct gap, at Γ, is weak: its Kane energy 2|p|²/m is 0.01 eV, as a mean over polarisations. No transition at that point up to 3.0 eV higher has a mean Kane energy of 1 eV.", "Direct absorption that is under 1 per μm, but can still matter in a thick piece, begins at the least direct gap of 2.57 eV.", "Some polarisation reaches 1 per μm at 3.26 eV, and at 3.55 eV all of them do, a spread of 0.29 eV. The first polarisation lies along b and the last nearly perpendicular to the ab plane, 90° apart. In between, the strongest absorption falls back to 1.3 per μm, at 3.52 eV.", "Up to 10 eV, the mean ε₂, smoothed by 0.1 eV, has peaks of 0.15 at 3.4 eV, 3.8 at 8.0 eV and 3.6 at 9.1 eV.", "The mean index rises by 0.0295 from 656 to 486 nm, for an Abbe number of 28.8, which doesn't count, since the crystal absorbs at or near those wavelengths.", "Sunlight (AM1.5G) offers 5.3 mA/cm² above the band gap of 2.57 eV, of which a film 500 nm thick on a mirror, with no reflection at its front, absorbs 1.9. With only the radiative loss of a perfect absorber with that gap, a film's efficiency would be 3.9%. That is as uncertain as the absorption near the edge.", "The shift exceeds the gap that it corrects, so the strength of the absorption near the edge is uncertain. Where that absorption is strong, the index is uncertain too, even at long wavelengths. In a magnet one shift for all transitions is crude, and those within an ion's own shell, which colour many such crystals, are missing. r²SCAN+U misplaces the f levels of Ce, so the transitions from or to them are unreliable.", "The remaining notes are on the crystal's structure and ground state.", "The magnetic order is undecided, since the lowest states are too close to rank with confidence."]}, "run_times": {"this_property": ["HSE06 single point with band energies (12 atoms, 36 k-points, bands at 3 k-points, spin-polarised): 4.0 min on 32 vCPUs (Intel Xeon).", "r²SCAN+U single point with independent-particle optics, 2 runs (12 atoms, 192 k-points, spin-polarised): 49 s (1 k-point for the optics, 54 empty bands) and 12 min (82 empty bands, k·p interpolation between the k-points) on 16 vCPUs (Intel Xeon).", "Together these used 5.6 vCPU-hours."]}}